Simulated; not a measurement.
{"material": "LaZn₅ on Si(001)", "family": "metallic compounds on silicon and germanium", "design": {"semiconductor": "Si", "face": "(001)", "contact": "LaZn5"}, "name": "LaZn₅ on Si(001)", "semiconductor": "Si", "semiconductor_face": "(001)", "contact": "LaZn5", "contact_structure": "relaxed from COD 2233312", "contact_space_group": "P6/mmm", "spin": "none, so any magnetic order is left out", "terminating_element": null, "segregated_element": null, "method": "Periodic cells of alternating semiconductor and contact, each with two interfaces and its own orientation of the contact, which takes the strain. The learned potential PET-MAD chose each cell's endings and arrangement. Our DFT code then relaxed all but the semiconductor's middle in r²SCAN (PAW, 480 eV). A barrier joins r²SCAN's Fermi level to the bulk's HSE06 band edges through the electrostatic potential in that middle, with spin–orbit coupling in the valence edge. It and the interface energy are means of the cell's two interfaces. The interface energy is against the bulk semiconductor and the strained contact, whose strain energy is the learned potential's, at the chemical potentials given, which are in the middle of any range that is left free, and against the pure element for any added atoms. That with no reservoir has each cell at the potentials that favour it least, of those that the two crystals allow. A relaxation has settled once its forces are under 0.12 eV/Å and the next step promises under 0.03 eV, or once they are under 0.35 eV/Å and two steps have gained under 0.03 eV.", "check_against_measurements": {"summary": "This method failed its comparison with measurements on such contacts. Against published barriers of 12 compound contacts on Si and Ge, half of them sputtered nitrides and most with one reading, it was 0.30 eV off (root mean square). The difference between two contacts was 0.36 eV off, which is worse than the 0.26 eV of predicting none, and had the right sign in only 7 of 18 pairs that differ by 0.2 eV or more. Three of the nitrides, including the worst miss, had an amorphous layer at the interface, which the calculation lacks, but it fails without them too. SiGe and interface energies are unchecked. So these values are this method's, and aren't known to be a real contact's.", "properties": {}}, "notes": ["every interface is clean and at 0 K; the search lets the outer 3 to 4 Å of each crystal mix, which for a reactive metal can take up most or all of the contact, as that may be only 11 Å thick", "the search is short and can miss the lowest arrangement, and the barriers have no image lowering or band bending", "the k-mesh is shifted to leave out the zone's centre, so states at a band's very edge aren't sampled; a negative barrier means that the Fermi level lies in the band, and its size is rough", "VASP supplied the band edges' small steps from the k-mesh to the true extrema, and the spin–orbit shift"], "electron_barrier_eV": 0.35, "hole_barrier_eV": 0.77, "hse06_band_gap_eV": 1.12, "interface_energy_J_per_m2": 0.72, "interface_energy_with_no_reservoir_J_per_m2": 1.03, "values_are": "means over the cells", "cells_without_a_result": 0, "barrier_standard_error_eV": 0.07, "barrier_standard_error_is": "from the 0.14 eV by which such a contact's cells usually scatter", "chemical_potentials_against_the_elements_eV": {"Si": 0.0, "La": -1.05, "Zn": -0.21}, "cells": [{"contact_face": "(10-10)", "contact_strains_percent": [0.3, -2.9], "area_angstrom2": 88.8, "formula": "La16Si98Zn64", "electron_barrier_eV": 0.48, "hole_barrier_eV": 0.64, "interface_energy_J_per_m2": 0.59, "k_mesh": [6, 2, 1], "largest_force_eV_per_angstrom": 0.067, "relaxation_settled": true, "thickest_mixed_layer_angstrom": 0.0, "contact_atoms": 80, "contact_atoms_over_3.6_angstrom_from_the_semiconductors": 62, "structure_from_the_learned_potential": {"lattice_angstrom": [[3.846, 3.846, 0.0], [-11.539, 11.539, 0.0], [1.007, 0.942, 38.698]], "species": ["Zn", "Zn", "Zn", "Zn", "Zn", "Zn", "Zn", "Zn", "Zn", "Zn", "Zn", "Zn", "Zn", "Zn", "Zn", "Zn", "La", "Zn", "Zn", "Zn", "Zn", "La", "La", "La", "Si", "Si", "Si", "Si", "Si", "Si", "Si", "Si", "Si", "Si", "Si", "Si", "Si", "Si", "Si", "Si", "Si", "Si", "Si", "Si", "Si", "Si", "Si", "Si", "Si", "Si", "Si", "Si", "Si", "Si", "Si", "Si", "Si", "Si", "Si", "Si", "Si", "Si", "Si", "Si", "Si", "Si", "Si", "Si", "Si", "Si", "Si", "Si", "Si", "Si", "Si", "Si", "Si", "Si", "Si", "Si", "Si", "Si", "Si", "Si", "Si", "Si", "Si", "Si", "Si", "Si", "Si", "Si", "Si", "Si", "Si", "Si", "Si", "Si", "Si", "Si", "Si", "Si", "Si", "Si", "Si", "Si", "Si", "Si", "Si", "Si", "Si", "Si", "Si", "Si", "Si", "Si", "Si", "Si", "Si", "Si", "Si", "Si", "La", "La", "La", "Zn", "Zn", "Zn", "Zn", "La", "Zn", "Zn", "Zn", "Zn", "Zn", "Zn", "Zn", "Zn", "Zn", "Zn", "Zn", "Zn", "Zn", "Zn", "Zn", "Zn", "La", "La", "La", "La", "Zn", "Zn", "Zn", "Zn", "Zn", "Zn", "Zn", "Zn", "Zn", "Zn", "Zn", "Zn", "Zn", "Zn", "Zn", "Zn", "Zn", "Zn", "Zn", "Zn", "La", "La", "La", "La", "Zn", "Zn", "Zn", "Zn"], "cartesian_positions_angstrom": [[1.815, 1.977, -15.502], [-1.092, 4.864, -15.366], [-6.811, 10.623, -15.347], [-3.953, 7.753, -15.278], [-9.199, 11.136, -14.716], [-7.276, 13.048, -14.686], [1.296, 4.358, -14.69], [-0.63, 2.446, -14.682], [-3.488, 5.33, -14.578], [-4.424, 10.167, -14.556], [-6.301, 8.26, -14.507], [-1.604, 7.221, -14.507], [0.813, 6.731, -13.915], [-8.707, 8.77, -13.894], [3.741, 3.917, -13.911], [-2.039, 9.663, -13.752], [1.845, 1.98, -12.371], [-9.965, 10.227, -12.362], [-0.632, 8.114, -12.318], [-7.285, 7.383, -12.3], [1.986, 5.28, -12.271], [-6.68, 10.75, -12.091], [-1.217, 4.736, -12.09], [-3.96, 7.725, -12.049], [3.748, 3.92, -11.227], [-7.638, 13.282, -10.239], [-0.101, 2.218, -10.189], [0.124, 6.544, -10.162], [-7.752, 8.797, -10.134], [-3.796, 5.14, -10.131], [-3.882, 10.229, -10.111], [-1.84, 5.802, -8.905], [-5.752, 5.769, -8.912], [-5.824, 9.574, -8.883], [1.914, 1.938, -8.913], [-5.782, 13.344, -8.825], [-1.916, 2.05, -8.757], [-9.615, 11.517, -7.547], [-1.971, 7.712, -7.518], [1.927, 3.87, -7.518], [-5.708, 7.667, -7.502], [-5.848, 11.466, -7.438], [-1.849, 3.941, -7.416], [-7.69, 7.677, -6.156], [-7.746, 11.535, -6.102], [-3.853, 3.865, -6.15], [-3.838, 7.692, -6.1], [-11.531, 11.538, -6.155], [0.052, 3.854, -6.091], [-7.693, 9.616, -4.76], [-7.693, 13.462, -4.76], [-3.846, 5.77, -4.76], [-3.846, 9.616, -4.76], [0.0, 1.923, -4.76], [0.0, 5.77, -4.76], [-5.77, 5.77, -3.4], [-5.77, 9.616, -3.4], [-1.923, 1.923, -3.4], [-1.923, 5.77, -3.4], [-9.616, 9.616, -3.4], [-9.616, 13.462, -3.4], [-5.77, 7.693, -2.04], [-5.77, 11.539, -2.04], [-1.923, 3.846, -2.04], [-1.923, 7.693, -2.04], [-9.616, 11.539, -2.04], [1.923, 3.846, -2.04], [-3.846, 3.846, -0.68], [-3.846, 7.693, -0.68], [-11.539, 11.539, -0.68], [0.0, 3.846, -0.68], [-7.693, 7.693, -0.68], [-7.693, 11.539, -0.68], [-3.846, 5.77, 0.68], [-3.846, 9.616, 0.68], [0.0, 1.923, 0.68], [0.0, 5.77, 0.68], [-7.693, 9.616, 0.68], [-7.693, 13.462, 0.68], [-1.923, 1.923, 2.04], [-1.923, 5.77, 2.04], [-9.616, 9.616, 2.04], [-9.616, 13.462, 2.04], [-5.77, 5.77, 2.04], [-5.77, 9.616, 2.04], [-1.923, 3.846, 3.4], [-1.923, 7.693, 3.4], [-9.616, 11.539, 3.4], [1.923, 3.846, 3.4], [-5.77, 7.693, 3.4], [-5.77, 11.539, 3.4], [-11.539, 11.539, 4.76], [0.0, 3.846, 4.76], [-7.693, 7.693, 4.76], [-7.693, 11.539, 4.76], [-3.846, 3.846, 4.76], [-3.846, 7.693, 4.76], [-0.056, 1.917, 6.1], [0.004, 5.768, 6.156], [-7.69, 9.615, 6.099], [-7.693, 13.445, 6.157], [-3.796, 5.775, 6.091], [-3.854, 9.633, 6.152], [-5.695, 5.856, 7.419], [-9.7, 13.38, 7.436], [-9.56, 9.586, 7.505], [-1.924, 5.786, 7.521], [-5.823, 9.632, 7.513], [1.922, 5.741, 7.543], [-1.917, 7.811, 8.765], [1.906, 3.719, 8.814], [-1.932, 3.849, 8.913], [-9.68, 11.492, 8.889], [-5.762, 11.533, 8.908], [-5.695, 7.722, 8.899], [-7.734, 12.148, 10.112], [-3.802, 10.904, 10.12], [-7.767, 14.567, 10.14], [-3.735, 8.467, 10.154], [-3.944, 4.109, 10.197], [0.058, 3.635, 10.235], [-0.069, 5.806, 11.228], [-7.779, 9.625, 12.058], [-5.042, 6.632, 12.085], [1.045, 1.109, 12.104], [-1.819, 7.17, 12.286], [1.621, 4.434, 12.354], [-7.255, 13.132, 12.302], [-4.451, 10.008, 12.307], [-1.983, 3.876, 12.375], [-5.853, 11.56, 13.751], [-0.077, 5.811, 13.911], [2.86, 2.971, 13.908], [-3.007, 8.627, 13.907], [-5.417, 9.119, 14.501], [-10.109, 10.162, 14.505], [-8.235, 12.061, 14.561], [-3.449, 11.074, 14.563], [-0.599, 8.197, 14.676], [0.446, 3.409, 14.687], [-2.52, 6.258, 14.692], [-1.473, 1.5, 14.716], [-7.759, 9.647, 15.287], [0.918, 0.985, 15.366], [-4.904, 6.768, 15.361], [-2.003, 3.882, 15.508], [-0.081, 5.811, 16.996], [-2.986, 8.706, 17.017], [-5.826, 11.564, 16.94], [2.852, 2.897, 17.015], [-0.509, 2.426, 17.02], [-3.492, 5.338, 17.02], [-6.346, 8.189, 16.948], [-9.171, 11.085, 16.948], [-2.004, 3.884, 18.56], [-4.898, 6.774, 18.595], [-7.748, 9.64, 18.535], [0.917, 0.978, 18.568], [2.338, 5.32, 19.346], [-0.567, 8.219, 19.376], [-3.432, 11.091, 19.348], [-6.296, 13.961, 19.321], [0.416, 3.4, 19.348], [-2.493, 6.297, 19.364], [-5.352, 9.169, 19.348], [-8.213, 12.042, 19.334], [-0.086, 5.818, 20.134], [-2.959, 8.699, 20.17], [-5.811, 11.56, 20.11], [2.831, 2.912, 20.141], [-2.017, 3.9, 21.68], [-4.877, 6.777, 21.757], [-7.72, 9.632, 21.685], [0.907, 0.991, 21.701], [1.34, 4.372, 21.68], [-1.546, 7.242, 21.753], [-4.37, 10.138, 21.755], [-7.218, 12.998, 21.681]]}, "structure_relaxed_in_r2scan": {"lattice_angstrom": [[3.846, 3.846, 0.0], [-11.539, 11.539, 0.0], [0.995, 0.943, 38.83]], "species": ["Zn", "Zn", "Zn", "Zn", "Zn", "Zn", "Zn", "Zn", "Zn", "Zn", "Zn", "Zn", "Zn", "Zn", "Zn", "Zn", "La", "Zn", "Zn", "Zn", "Zn", "La", "La", "La", "Si", "Si", "Si", "Si", "Si", "Si", "Si", "Si", "Si", "Si", "Si", "Si", "Si", "Si", "Si", "Si", "Si", "Si", "Si", "Si", "Si", "Si", "Si", "Si", "Si", "Si", "Si", "Si", "Si", "Si", "Si", "Si", "Si", "Si", "Si", "Si", "Si", "Si", "Si", "Si", "Si", "Si", "Si", "Si", "Si", "Si", "Si", "Si", "Si", "Si", "Si", "Si", "Si", "Si", "Si", "Si", "Si", "Si", "Si", "Si", "Si", "Si", "Si", "Si", "Si", "Si", "Si", "Si", "Si", "Si", "Si", "Si", "Si", "Si", "Si", "Si", "Si", "Si", "Si", "Si", "Si", "Si", "Si", "Si", "Si", "Si", "Si", "Si", "Si", "Si", "Si", "Si", "Si", "Si", "Si", "Si", "Si", "Si", "La", "La", "La", "Zn", "Zn", "Zn", "Zn", "La", "Zn", "Zn", "Zn", "Zn", "Zn", "Zn", "Zn", "Zn", "Zn", "Zn", "Zn", "Zn", "Zn", "Zn", "Zn", "Zn", "La", "La", "La", "La", "Zn", "Zn", "Zn", "Zn", "Zn", "Zn", "Zn", "Zn", "Zn", "Zn", "Zn", "Zn", "Zn", "Zn", "Zn", "Zn", "Zn", "Zn", "Zn", "Zn", "La", "La", "La", "La", "Zn", "Zn", "Zn", "Zn"], "cartesian_positions_angstrom": [[1.817, 1.973, -15.531], [-1.094, 4.854, -15.416], [-6.795, 10.63, -15.402], [-3.951, 7.75, -15.336], [-9.176, 11.131, -14.746], [-7.286, 13.026, -14.692], [1.288, 4.352, -14.727], [-0.615, 2.464, -14.677], [-3.473, 5.326, -14.609], [-4.422, 10.173, -14.604], [-6.3, 8.272, -14.557], [-1.598, 7.216, -14.554], [0.814, 6.734, -13.948], [-8.709, 8.75, -13.926], [3.749, 3.915, -13.976], [-2.028, 9.678, -13.802], [1.847, 1.976, -12.395], [-10.007, 10.243, -12.418], [-0.624, 8.116, -12.322], [-7.271, 7.379, -12.299], [2.049, 5.243, -12.353], [-6.733, 10.734, -12.125], [-1.163, 4.746, -12.135], [-3.935, 7.723, -12.075], [3.758, 3.912, -11.204], [-7.651, 13.274, -10.223], [-0.086, 2.217, -10.181], [0.091, 6.565, -10.121], [-7.743, 8.787, -10.092], [-3.796, 5.15, -10.104], [-3.908, 10.224, -10.086], [-1.836, 5.79, -8.865], [-5.767, 5.765, -8.882], [-5.844, 9.59, -8.834], [1.914, 1.936, -8.888], [-5.78, 13.358, -8.821], [-1.926, 2.04, -8.768], [-9.622, 11.52, -7.537], [-1.971, 7.705, -7.5], [1.927, 3.87, -7.515], [-5.718, 7.668, -7.485], [-5.852, 11.486, -7.42], [-1.849, 3.924, -7.406], [-7.696, 7.678, -6.149], [-7.754, 11.537, -6.095], [-3.851, 3.864, -6.146], [-3.842, 7.69, -6.091], [-11.536, 11.538, -6.146], [0.055, 3.851, -6.086], [-7.693, 9.616, -4.76], [-7.693, 13.462, -4.76], [-3.846, 5.77, -4.76], [-3.846, 9.616, -4.76], [0.0, 1.923, -4.76], [0.0, 5.77, -4.76], [-5.77, 5.77, -3.4], [-5.77, 9.616, -3.4], [-1.923, 1.923, -3.4], [-1.923, 5.77, -3.4], [-9.616, 9.616, -3.4], [-9.616, 13.462, -3.4], [-5.77, 7.693, -2.04], [-5.77, 11.539, -2.04], [-1.923, 3.846, -2.04], [-1.923, 7.693, -2.04], [-9.616, 11.539, -2.04], [1.923, 3.846, -2.04], [-3.846, 3.846, -0.68], [-3.846, 7.693, -0.68], [-11.539, 11.539, -0.68], [0.0, 3.846, -0.68], [-7.693, 7.693, -0.68], [-7.693, 11.539, -0.68], [-3.846, 5.77, 0.68], [-3.846, 9.616, 0.68], [0.0, 1.923, 0.68], [0.0, 5.77, 0.68], [-7.693, 9.616, 0.68], [-7.693, 13.462, 0.68], [-1.923, 1.923, 2.04], [-1.923, 5.77, 2.04], [-9.616, 9.616, 2.04], [-9.616, 13.462, 2.04], [-5.77, 5.77, 2.04], [-5.77, 9.616, 2.04], [-1.923, 3.846, 3.4], [-1.923, 7.693, 3.4], [-9.616, 11.539, 3.4], [1.923, 3.846, 3.4], [-5.77, 7.693, 3.4], [-5.77, 11.539, 3.4], [-11.539, 11.539, 4.76], [0.0, 3.846, 4.76], [-7.693, 7.693, 4.76], [-7.693, 11.539, 4.76], [-3.846, 3.846, 4.76], [-3.846, 7.693, 4.76], [-0.062, 1.92, 6.091], [0.001, 5.768, 6.144], [-7.691, 9.614, 6.088], [-7.696, 13.447, 6.146], [-3.79, 5.773, 6.084], [-3.851, 9.633, 6.143], [-5.694, 5.842, 7.4], [-9.699, 13.402, 7.412], [-9.566, 9.591, 7.483], [-1.92, 5.79, 7.514], [-5.819, 9.63, 7.492], [1.916, 5.747, 7.529], [-1.926, 7.807, 8.765], [1.914, 3.736, 8.804], [-1.93, 3.852, 8.88], [-9.695, 11.511, 8.834], [-5.77, 11.534, 8.876], [-5.685, 7.713, 8.849], [-7.755, 12.147, 10.078], [-3.793, 10.919, 10.087], [-7.754, 14.558, 10.087], [-3.763, 8.492, 10.103], [-3.929, 4.119, 10.174], [0.05, 3.635, 10.205], [-0.062, 5.81, 11.187], [-7.76, 9.632, 12.05], [-4.986, 6.648, 12.107], [0.99, 1.098, 12.113], [-1.76, 7.146, 12.336], [1.571, 4.453, 12.39], [-7.241, 13.132, 12.287], [-4.445, 10.014, 12.296], [-1.977, 3.879, 12.373], [-5.846, 11.569, 13.771], [-0.073, 5.811, 13.945], [2.86, 2.961, 13.907], [-3.005, 8.634, 13.914], [-5.412, 9.115, 14.526], [-10.112, 10.172, 14.528], [-8.232, 12.075, 14.584], [-3.44, 11.071, 14.575], [-0.587, 8.214, 14.647], [0.438, 3.392, 14.658], [-2.533, 6.256, 14.696], [-1.454, 1.498, 14.713], [-7.758, 9.65, 15.303], [0.931, 0.998, 15.379], [-4.909, 6.758, 15.376], [-2.002, 3.879, 15.5], [-0.083, 5.807, 17.01], [-2.976, 8.691, 17.059], [-5.826, 11.566, 16.959], [2.84, 2.914, 17.054], [-0.51, 2.434, 17.044], [-3.479, 5.335, 17.049], [-6.339, 8.19, 16.995], [-9.178, 11.097, 16.99], [-2.002, 3.879, 18.596], [-4.894, 6.77, 18.635], [-7.754, 9.647, 18.579], [0.912, 0.988, 18.62], [2.338, 5.322, 19.388], [-0.56, 8.217, 19.419], [-3.432, 11.094, 19.392], [-6.305, 13.969, 19.366], [0.412, 3.399, 19.387], [-2.491, 6.285, 19.4], [-5.357, 9.168, 19.388], [-8.222, 12.051, 19.383], [-0.084, 5.811, 20.16], [-2.956, 8.693, 20.2], [-5.819, 11.568, 20.143], [2.824, 2.916, 20.182], [-2.012, 3.884, 21.73], [-4.881, 6.773, 21.826], [-7.737, 9.645, 21.733], [0.899, 0.986, 21.777], [1.338, 4.366, 21.738], [-1.536, 7.237, 21.793], [-4.375, 10.147, 21.785], [-7.233, 13.003, 21.738]]}}, {"contact_face": "(10-11)", "contact_strains_percent": [0.7, 0.3], "area_angstrom2": 103.6, "formula": "La17Si112Zn67", "electron_barrier_eV": 0.31, "hole_barrier_eV": 0.81, "interface_energy_J_per_m2": 0.84, "k_mesh": [6, 2, 1], "largest_force_eV_per_angstrom": 0.071, "relaxation_settled": true, "thickest_mixed_layer_angstrom": 0.0, "contact_atoms": 84, "contact_atoms_over_3.6_angstrom_from_the_semiconductors": 59, "structure_from_the_learned_potential": {"lattice_angstrom": [[3.846, 3.846, 0.0], [-15.386, 11.539, 0.0], [0.169, 2.862, 36.83]], "species": ["La", "Zn", "Zn", "La", "Zn", "Zn", "La", "Zn", "Zn", "Zn", "Zn", "Zn", "Zn", "Zn", "Zn", "Zn", "Zn", "Zn", "Zn", "Zn", "Zn", "Zn", "La", "Zn", "La", "La", "La", "Zn", "Zn", "Si", "Si", "Si", "Si", "Si", "Si", "Si", "Si", "Si", "Si", "Si", "Si", "Si", "Si", "Si", "Si", "Si", "Si", "Si", "Si", "Si", "Si", "Si", "Si", "Si", "Si", "Si", "Si", "Si", "Si", "Si", "Si", "Si", "Si", "Si", "Si", "Si", "Si", "Si", "Si", "Si", "Si", "Si", "Si", "Si", "Si", "Si", "Si", "Si", "Si", "Si", "Si", "Si", "Si", "Si", "Si", "Si", "Si", "Si", "Si", "Si", "Si", "Si", "Si", "Si", "Si", "Si", "Si", "Si", "Si", "Si", "Si", "Si", "Si", "Si", "Si", "Si", "Si", "Si", "Si", "Si", "Si", "Si", "Si", "Si", "Si", "Si", "Si", "Si", "Si", "Si", "Si", "Si", "Si", "Si", "Si", "Si", "Si", "Si", "Si", "Si", "Si", "Si", "Si", "Si", "Si", "Si", "Si", "Si", "Si", "Si", "La", "Si", "La", "La", "Zn", "Zn", "Zn", "Zn", "Zn", "Zn", "La", "Zn", "Zn", "Zn", "Zn", "Zn", "Zn", "Zn", "Zn", "Zn", "La", "Zn", "Zn", "La", "Zn", "Zn", "La", "Zn", "Zn", "Zn", "Zn", "Zn", "Zn", "Zn", "Zn", "Zn", "Zn", "Zn", "La", "La", "La", "Zn", "Zn", "Zn", "Zn", "Zn", "Zn", "Zn", "Zn", "Zn", "Zn", "Zn", "Zn", "Zn", "Zn", "Zn"], "cartesian_positions_angstrom": [[-8.92, 8.286, -15.36], [0.541, 4.488, -15.446], [-1.368, 2.514, -15.455], [-2.628, 5.802, -15.389], [-3.862, 8.901, -15.242], [-12.362, 9.574, -15.297], [-11.603, 14.703, -15.355], [-10.304, 11.56, -15.299], [-5.8, 6.999, -15.143], [-3.71, 3.04, -14.416], [-6.052, 9.364, -14.079], [-7.89, 11.157, -14.003], [-12.55, 11.731, -13.925], [0.713, 2.262, -13.875], [-5.659, 4.815, -13.607], [-1.073, 4.068, -13.472], [-10.601, 9.816, -13.267], [-7.557, 6.54, -13.074], [-8.031, 9.092, -12.548], [-12.552, 13.869, -12.58], [-3.373, 4.663, -12.415], [-1.434, 6.466, -12.386], [1.672, 5.172, -12.205], [-14.699, 11.89, -12.052], [-9.666, 12.783, -12.187], [-4.682, 7.501, -11.921], [-6.247, 11.219, -11.265], [-12.352, 11.689, -11.292], [-1.038, 4.247, -10.963], [0.077, 2.145, -10.338], [-11.445, 9.787, -10.252], [-7.522, 6.276, -10.275], [-11.631, 13.815, -10.219], [-7.584, 8.742, -10.143], [-0.082, 6.536, -10.104], [-3.777, 5.13, -10.06], [-1.894, 2.0, -8.927], [-9.6, 13.523, -8.926], [-9.516, 9.569, -8.884], [-5.726, 5.75, -8.866], [-5.648, 9.473, -8.854], [1.883, 2.049, -8.827], [-1.916, 5.76, -8.766], [-9.592, 11.553, -7.549], [-9.675, 7.632, -7.519], [-13.462, 11.593, -7.521], [1.898, 3.945, -7.48], [-1.862, 3.84, -7.442], [-1.982, 7.701, -7.457], [-5.7, 7.625, -7.442], [-7.717, 11.536, -6.123], [-3.838, 7.691, -6.061], [-7.706, 7.681, -6.163], [0.025, 3.851, -6.084], [-3.847, 3.847, -6.144], [-11.528, 11.536, -6.159], [0.001, 0.018, -6.142], [-11.539, 9.616, -4.76], [-3.846, 9.616, -4.76], [-7.693, 9.616, -4.76], [0.0, 5.77, -4.76], [-3.846, 5.77, -4.76], [-11.539, 13.462, -4.76], [0.0, 1.923, -4.76], [-5.77, 9.616, -3.4], [-1.923, 5.77, -3.4], [-5.77, 5.77, -3.4], [1.923, 1.923, -3.4], [-1.923, 1.923, -3.4], [-9.616, 9.616, -3.4], [-9.616, 13.462, -3.4], [-9.616, 7.693, -2.04], [-1.923, 7.693, -2.04], [-5.77, 7.693, -2.04], [1.923, 3.846, -2.04], [-1.923, 3.846, -2.04], [-9.616, 11.539, -2.04], [-13.462, 11.539, -2.04], [-3.846, 7.693, -0.68], [0.0, 3.846, -0.68], [-3.846, 3.846, -0.68], [-11.539, 11.539, -0.68], [0.0, 0.0, -0.68], [-7.693, 7.693, -0.68], [-7.693, 11.539, -0.68], [-3.846, 9.616, 0.68], [0.0, 5.77, 0.68], [-3.846, 5.77, 0.68], [-11.539, 13.462, 0.68], [0.0, 1.923, 0.68], [-7.693, 9.616, 0.68], [-11.539, 9.616, 0.68], [-1.923, 5.77, 2.04], [1.923, 1.923, 2.04], [-1.923, 1.923, 2.04], [-9.616, 9.616, 2.04], [-9.616, 13.462, 2.04], [-5.77, 5.77, 2.04], [-5.77, 9.616, 2.04], [-1.923, 7.693, 3.4], [1.923, 3.846, 3.4], [-1.923, 3.846, 3.4], [-9.616, 11.539, 3.4], [-13.462, 11.539, 3.4], [-5.77, 7.693, 3.4], [-9.616, 7.693, 3.4], [0.0, 3.846, 4.76], [-11.539, 11.539, 4.76], [0.0, 0.0, 4.76], [-7.693, 7.693, 4.76], [-7.693, 11.539, 4.76], [-3.846, 3.846, 4.76], [-3.846, 7.693, 4.76], [-0.062, 5.757, 6.122], [-11.528, 13.471, 6.077], [-0.003, 1.922, 6.145], [-7.683, 9.619, 6.08], [-11.527, 9.637, 6.167], [-3.819, 5.756, 6.109], [-3.854, 9.608, 6.168], [-5.712, 5.683, 7.458], [-1.995, 1.896, 7.449], [-9.661, 13.59, 7.473], [-13.398, 13.494, 7.456], [-9.527, 9.663, 7.497], [-5.842, 9.598, 7.514], [-1.958, 5.684, 7.554], [-9.543, 11.679, 8.788], [-5.794, 7.581, 8.821], [1.912, 3.848, 8.827], [-1.879, 7.615, 8.893], [-2.021, 3.719, 8.92], [-9.569, 7.717, 8.95], [-13.466, 11.656, 8.919], [-3.878, 8.159, 10.036], [-11.416, 11.132, 10.083], [-11.489, 8.768, 10.128], [-0.056, 0.814, 10.103], [-0.017, 3.25, 10.112], [-7.598, 6.666, 10.214], [-7.681, 9.665, 10.302], [-3.906, 3.536, 10.379], [-2.415, 5.712, 11.685], [-12.122, 13.747, 11.851], [-1.159, 1.48, 12.265], [-6.044, 6.561, 12.285], [-8.589, 12.616, 12.398], [0.497, 3.959, 12.334], [-10.7, 10.807, 12.406], [-4.132, 8.294, 12.426], [-9.418, 7.738, 12.458], [-3.484, 2.728, 12.77], [-13.211, 11.103, 13.215], [-6.545, 8.832, 13.337], [-5.643, 4.351, 13.623], [-8.425, 10.504, 13.766], [0.786, 1.68, 13.784], [-1.268, 3.555, 14.022], [-10.258, 12.522, 14.262], [-7.577, 6.109, 14.372], [1.537, 4.61, 15.164], [-1.585, 5.956, 15.06], [-3.531, 4.008, 15.102], [-4.808, 7.195, 15.289], [-12.571, 12.846, 15.266], [-14.559, 10.981, 15.358], [-11.29, 9.713, 15.381], [-8.059, 8.434, 15.417], [-6.142, 10.325, 15.452], [-2.073, 8.319, 16.255], [0.441, 1.852, 16.327], [-8.538, 10.805, 16.376], [-7.761, 6.242, 16.918], [-1.355, 3.709, 16.659], [-10.402, 12.627, 16.868], [-3.166, 5.51, 17.262], [-12.241, 14.446, 17.39], [-9.604, 8.053, 17.483], [-6.858, 9.157, 18.507], [-0.448, 6.619, 18.254], [-13.328, 11.71, 18.398], [-3.626, 7.887, 18.376], [-1.113, 1.465, 18.349], [-10.062, 10.447, 18.407], [-5.552, 5.979, 18.387], [0.81, 3.4, 18.347], [-8.169, 12.372, 18.414], [-7.978, 6.408, 19.477], [-1.555, 3.852, 19.312], [-10.582, 12.807, 19.486], [-9.761, 8.247, 20.088], [-3.366, 5.695, 19.854], [3.022, 3.137, 20.075], [-5.158, 7.515, 20.535], [1.176, 4.956, 20.379], [-11.605, 10.113, 20.362]]}, "structure_relaxed_in_r2scan": {"lattice_angstrom": [[3.846, 3.846, 0.0], [-15.386, 11.539, 0.0], [0.2, 2.81, 36.93]], "species": ["La", "Zn", "Zn", "La", "Zn", "Zn", "La", "Zn", "Zn", "Zn", "Zn", "Zn", "Zn", "Zn", "Zn", "Zn", "Zn", "Zn", "Zn", "Zn", "Zn", "Zn", "La", "Zn", "La", "La", "La", "Zn", "Zn", "Si", "Si", "Si", "Si", "Si", "Si", "Si", "Si", "Si", "Si", "Si", "Si", "Si", "Si", "Si", "Si", "Si", "Si", "Si", "Si", "Si", "Si", "Si", "Si", "Si", "Si", "Si", "Si", "Si", "Si", "Si", "Si", "Si", "Si", "Si", "Si", "Si", "Si", "Si", "Si", "Si", "Si", "Si", "Si", "Si", "Si", "Si", "Si", "Si", "Si", "Si", "Si", "Si", "Si", "Si", "Si", "Si", "Si", "Si", "Si", "Si", "Si", "Si", "Si", "Si", "Si", "Si", "Si", "Si", "Si", "Si", "Si", "Si", "Si", "Si", "Si", "Si", "Si", "Si", "Si", "Si", "Si", "Si", "Si", "Si", "Si", "Si", "Si", "Si", "Si", "Si", "Si", "Si", "Si", "Si", "Si", "Si", "Si", "Si", "Si", "Si", "Si", "Si", "Si", "Si", "Si", "Si", "Si", "Si", "Si", "Si", "La", "Si", "La", "La", "Zn", "Zn", "Zn", "Zn", "Zn", "Zn", "La", "Zn", "Zn", "Zn", "Zn", "Zn", "Zn", "Zn", "Zn", "Zn", "La", "Zn", "Zn", "La", "Zn", "Zn", "La", "Zn", "Zn", "Zn", "Zn", "Zn", "Zn", "Zn", "Zn", "Zn", "Zn", "Zn", "La", "La", "La", "Zn", "Zn", "Zn", "Zn", "Zn", "Zn", "Zn", "Zn", "Zn", "Zn", "Zn", "Zn", "Zn", "Zn", "Zn"], "cartesian_positions_angstrom": [[-8.929, 8.313, -15.42], [0.575, 4.5, -15.524], [-1.371, 2.522, -15.504], [-2.631, 5.802, -15.466], [-3.874, 8.915, -15.283], [-12.397, 9.624, -15.335], [-11.641, 14.748, -15.363], [-10.314, 11.596, -15.331], [-5.802, 7.035, -15.228], [-3.711, 3.049, -14.457], [-6.06, 9.379, -14.128], [-7.902, 11.181, -14.024], [-12.564, 11.758, -13.91], [0.763, 2.275, -13.949], [-5.592, 4.863, -13.706], [-1.022, 4.092, -13.544], [-10.603, 9.836, -13.322], [-7.584, 6.563, -13.137], [-8.014, 9.114, -12.564], [-12.54, 13.882, -12.56], [-3.314, 4.717, -12.462], [-1.416, 6.515, -12.436], [1.693, 5.242, -12.297], [-14.698, 11.896, -12.033], [-9.664, 12.791, -12.215], [-4.625, 7.497, -11.993], [-6.259, 11.249, -11.28], [-12.357, 11.712, -11.239], [-1.007, 4.25, -11.02], [0.064, 2.143, -10.315], [-11.463, 9.791, -10.22], [-7.567, 6.284, -10.218], [-11.587, 13.81, -10.19], [-7.608, 8.78, -10.128], [-0.097, 6.48, -10.058], [-3.792, 5.052, -10.09], [-1.902, 1.964, -8.908], [-9.598, 13.491, -8.894], [-9.55, 9.563, -8.839], [-5.732, 5.731, -8.87], [-5.672, 9.515, -8.817], [1.893, 2.024, -8.839], [-1.951, 5.726, -8.76], [-9.597, 11.544, -7.521], [-9.671, 7.643, -7.471], [-13.46, 11.577, -7.519], [1.898, 3.913, -7.473], [-1.872, 3.812, -7.434], [-1.984, 7.682, -7.457], [-5.696, 7.618, -7.454], [-7.722, 11.536, -6.105], [-3.837, 7.691, -6.061], [-7.69, 7.681, -6.153], [0.021, 3.847, -6.081], [-3.848, 3.841, -6.14], [-11.536, 11.534, -6.149], [0.004, 0.012, -6.139], [-11.539, 9.616, -4.76], [-3.846, 9.616, -4.76], [-7.693, 9.616, -4.76], [0.0, 5.77, -4.76], [-3.846, 5.77, -4.76], [-11.539, 13.462, -4.76], [0.0, 1.923, -4.76], [-5.77, 9.616, -3.4], [-1.923, 5.77, -3.4], [-5.77, 5.77, -3.4], [1.923, 1.923, -3.4], [-1.923, 1.923, -3.4], [-9.616, 9.616, -3.4], [-9.616, 13.462, -3.4], [-9.616, 7.693, -2.04], [-1.923, 7.693, -2.04], [-5.77, 7.693, -2.04], [1.923, 3.846, -2.04], [-1.923, 3.846, -2.04], [-9.616, 11.539, -2.04], [-13.462, 11.539, -2.04], [-3.846, 7.693, -0.68], [0.0, 3.846, -0.68], [-3.846, 3.846, -0.68], [-11.539, 11.539, -0.68], [0.0, 0.0, -0.68], [-7.693, 7.693, -0.68], [-7.693, 11.539, -0.68], [-3.846, 9.616, 0.68], [0.0, 5.77, 0.68], [-3.846, 5.77, 0.68], [-11.539, 13.462, 0.68], [0.0, 1.923, 0.68], [-7.693, 9.616, 0.68], [-11.539, 9.616, 0.68], [-1.923, 5.77, 2.04], [1.923, 1.923, 2.04], [-1.923, 1.923, 2.04], [-9.616, 9.616, 2.04], [-9.616, 13.462, 2.04], [-5.77, 5.77, 2.04], [-5.77, 9.616, 2.04], [-1.923, 7.693, 3.4], [1.923, 3.846, 3.4], [-1.923, 3.846, 3.4], [-9.616, 11.539, 3.4], [-13.462, 11.539, 3.4], [-5.77, 7.693, 3.4], [-9.616, 7.693, 3.4], [0.0, 3.846, 4.76], [-11.539, 11.539, 4.76], [0.0, 0.0, 4.76], [-7.693, 7.693, 4.76], [-7.693, 11.539, 4.76], [-3.846, 3.846, 4.76], [-3.846, 7.693, 4.76], [-0.076, 5.76, 6.112], [-11.53, 13.466, 6.075], [-0.006, 1.922, 6.134], [-7.682, 9.622, 6.084], [-11.536, 9.636, 6.16], [-3.819, 5.762, 6.106], [-3.842, 9.609, 6.155], [-5.715, 5.692, 7.459], [-2.0, 1.902, 7.415], [-9.659, 13.577, 7.474], [-13.409, 13.48, 7.445], [-9.551, 9.658, 7.478], [-5.815, 9.622, 7.49], [-1.965, 5.699, 7.559], [-9.562, 11.654, 8.781], [-5.782, 7.618, 8.788], [1.893, 3.856, 8.776], [-1.854, 7.64, 8.903], [-2.037, 3.709, 8.892], [-9.57, 7.733, 8.966], [-13.494, 11.644, 8.906], [-3.876, 8.196, 10.019], [-11.452, 11.133, 10.075], [-11.518, 8.78, 10.13], [-0.101, 0.813, 10.06], [-0.027, 3.242, 10.06], [-7.552, 6.679, 10.201], [-7.675, 9.679, 10.347], [-3.888, 3.485, 10.375], [-2.509, 5.732, 11.7], [-12.001, 13.835, 11.924], [-1.187, 1.539, 12.239], [-6.057, 6.534, 12.292], [-8.601, 12.643, 12.388], [0.497, 3.924, 12.303], [-10.62, 10.791, 12.376], [-4.21, 8.326, 12.406], [-9.421, 7.76, 12.437], [-3.543, 2.721, 12.803], [-13.108, 11.14, 13.246], [-6.577, 8.83, 13.331], [-5.718, 4.33, 13.637], [-8.396, 10.546, 13.8], [0.789, 1.676, 13.77], [-1.29, 3.557, 14.008], [-10.254, 12.503, 14.266], [-7.586, 6.127, 14.364], [1.547, 4.581, 15.163], [-1.585, 5.951, 15.064], [-3.545, 4.038, 15.085], [-4.809, 7.199, 15.306], [-12.564, 12.853, 15.288], [-14.56, 10.974, 15.321], [-11.264, 9.682, 15.38], [-8.065, 8.442, 15.428], [-6.139, 10.336, 15.456], [-2.077, 8.33, 16.246], [0.438, 1.84, 16.324], [-8.517, 10.784, 16.414], [-7.76, 6.228, 16.938], [-1.356, 3.713, 16.658], [-10.398, 12.609, 16.896], [-3.168, 5.511, 17.26], [-12.233, 14.458, 17.384], [-9.593, 8.055, 17.506], [-6.826, 9.135, 18.565], [-0.445, 6.622, 18.233], [-13.312, 11.699, 18.399], [-3.615, 7.874, 18.394], [-1.088, 1.453, 18.385], [-10.038, 10.428, 18.45], [-5.551, 5.968, 18.401], [0.828, 3.364, 18.374], [-8.161, 12.365, 18.458], [-7.941, 6.396, 19.508], [-1.518, 3.838, 19.324], [-10.562, 12.793, 19.547], [-9.749, 8.229, 20.12], [-3.351, 5.678, 19.865], [3.033, 3.124, 20.086], [-5.141, 7.467, 20.57], [1.173, 4.93, 20.376], [-11.585, 10.11, 20.418]]}}, {"contact_face": "(10-10)", "contact_strains_percent": [4.1, -6.6], "area_angstrom2": 88.8, "formula": "La17Si105Zn61", "electron_barrier_eV": 0.25, "hole_barrier_eV": 0.87, "interface_energy_J_per_m2": 0.62, "k_mesh": [4, 4, 1], "largest_force_eV_per_angstrom": 0.084, "relaxation_settled": true, "thickest_mixed_layer_angstrom": 0.9, "contact_atoms": 78, "contact_atoms_over_3.6_angstrom_from_the_semiconductors": 58, "structure_from_the_learned_potential": {"lattice_angstrom": [[3.846, 7.693, 0.0], [-7.693, 7.693, 0.0], [1.118, -6.059, 40.177]], "species": ["Zn", "Zn", "Zn", "Zn", "Zn", "Zn", "Zn", "Zn", "Zn", "Zn", "Zn", "Zn", "Zn", "Zn", "Zn", "Zn", "Zn", "La", "La", "Zn", "Zn", "Zn", "La", "La", "Si", "Si", "Si", "Si", "Si", "Si", "La", "Si", "Si", "Si", "Si", "Si", "Si", "Si", "Si", "Si", "Si", "Si", "Si", "Si", "Si", "Si", "Si", "Si", "Si", "Si", "Si", "Si", "Si", "Si", "Si", "Si", "Si", "Si", "Si", "Si", "Si", "Si", "Si", "Si", "Si", "Si", "Si", "Si", "Si", "Si", "Si", "Si", "Si", "Si", "Si", "Si", "Si", "Si", "Si", "Si", "Si", "Si", "Si", "Si", "Si", "Si", "Si", "Si", "Si", "Si", "Si", "Si", "Si", "Si", "Si", "Si", "Si", "Si", "Si", "Si", "Si", "Si", "Si", "Si", "Si", "Si", "Si", "Si", "Si", "Si", "Si", "Si", "Si", "Si", "Si", "Si", "Si", "Si", "Si", "Si", "Si", "Si", "Si", "Si", "Si", "Si", "Si", "Zn", "Si", "Si", "Si", "La", "La", "Zn", "La", "La", "Zn", "Zn", "Zn", "Zn", "Zn", "Zn", "Zn", "Zn", "Zn", "Zn", "Zn", "Zn", "Zn", "Zn", "Zn", "La", "La", "La", "La", "Zn", "Zn", "Zn", "Zn", "Zn", "Zn", "Zn", "Zn", "Zn", "Zn", "Zn", "Zn", "Zn", "Zn", "Zn", "Zn", "Zn", "Zn", "Zn", "Zn", "La", "La", "La", "La", "Zn", "Zn", "Zn", "Zn"], "cartesian_positions_angstrom": [[-3.241, 13.049, -16.512], [-5.128, 9.202, -16.403], [-0.285, 7.294, -16.305], [-2.2, 3.451, -16.35], [-7.252, 7.767, -15.845], [-0.072, 4.868, -15.78], [1.866, 8.72, -15.748], [-2.942, 10.651, -15.702], [-5.352, 11.608, -15.746], [-4.823, 6.798, -15.654], [-0.545, 9.692, -15.594], [-2.434, 5.854, -15.539], [2.048, 6.33, -15.008], [0.188, 2.468, -15.034], [-2.688, 8.261, -14.76], [-4.499, 4.394, -14.752], [3.126, 8.19, -13.571], [-3.157, 13.183, -13.411], [-5.19, 9.266, -13.218], [1.195, 4.443, -13.535], [-1.832, 10.225, -13.269], [-3.626, 6.323, -13.121], [-0.233, 7.263, -13.057], [-2.114, 3.258, -13.189], [-3.618, 11.15, -11.518], [-7.312, 7.78, -11.41], [0.076, 4.381, -11.421], [-2.071, 5.618, -11.289], [-4.881, 7.144, -11.062], [0.06, 8.768, -10.345], [-0.652, 11.738, -10.518], [-3.836, 13.345, -10.266], [0.028, 2.155, -10.263], [-3.964, 9.271, -10.15], [0.118, 6.272, -9.96], [1.892, 9.566, -8.979], [-1.916, 9.385, -8.944], [-1.921, 5.758, -8.877], [-5.817, 6.009, -8.889], [2.052, 5.814, -8.763], [-5.821, 9.712, -8.783], [-1.963, 3.8, -7.57], [-1.887, 11.512, -7.595], [1.993, 7.746, -7.461], [-1.961, 7.624, -7.439], [1.93, 3.901, -7.435], [-5.825, 7.801, -7.416], [3.84, 7.709, -6.059], [-0.033, 3.844, -6.142], [0.018, 7.684, -6.136], [-0.008, 11.531, -6.156], [-3.875, 7.695, -6.101], [-3.805, 11.541, -6.152], [0.0, 1.923, -4.76], [0.0, 5.77, -4.76], [0.0, 9.616, -4.76], [-3.846, 5.77, -4.76], [-3.846, 9.616, -4.76], [-3.846, 13.462, -4.76], [-1.923, 13.462, -3.4], [-5.77, 9.616, -3.4], [1.923, 5.77, -3.4], [1.923, 9.616, -3.4], [-1.923, 5.77, -3.4], [-1.923, 9.616, -3.4], [-5.77, 7.693, -2.04], [-5.77, 11.539, -2.04], [1.923, 7.693, -2.04], [-1.923, 3.846, -2.04], [-1.923, 7.693, -2.04], [-1.923, 11.539, -2.04], [0.0, 11.539, -0.68], [-3.846, 7.693, -0.68], [-3.846, 11.539, -0.68], [3.846, 7.693, -0.68], [0.0, 3.846, -0.68], [0.0, 7.693, -0.68], [-3.846, 5.77, 0.68], [-3.846, 9.616, 0.68], [-3.846, 13.462, 0.68], [0.0, 1.923, 0.68], [0.0, 5.77, 0.68], [0.0, 9.616, 0.68], [1.923, 9.616, 2.04], [-1.923, 5.77, 2.04], [-1.923, 9.616, 2.04], [-1.923, 13.462, 2.04], [-5.77, 9.616, 2.04], [1.923, 5.77, 2.04], [-1.923, 3.846, 3.4], [-1.923, 7.693, 3.4], [-1.923, 11.539, 3.4], [-5.77, 7.693, 3.4], [-5.77, 11.539, 3.4], [1.923, 7.693, 3.4], [3.846, 7.693, 4.76], [0.0, 3.846, 4.76], [0.0, 7.693, 4.76], [0.0, 11.539, 4.76], [-3.846, 7.693, 4.76], [-3.846, 11.539, 4.76], [-0.035, 1.923, 6.112], [-0.014, 5.782, 6.138], [-0.005, 9.62, 6.138], [-3.81, 5.758, 6.14], [-3.828, 9.602, 6.111], [-3.863, 13.47, 6.107], [-5.78, 9.565, 7.401], [-1.929, 13.403, 7.425], [1.914, 5.844, 7.482], [-1.923, 9.58, 7.512], [-1.938, 1.97, 7.518], [-1.899, 5.767, 7.573], [1.91, 3.829, 8.666], [-5.754, 7.618, 8.744], [-1.978, 11.517, 8.836], [1.92, 7.778, 8.909], [-1.898, 7.699, 8.952], [-1.891, 3.845, 8.978], [-3.972, 11.431, 10.109], [-7.604, 7.638, 10.164], [0.194, 3.775, 10.201], [-3.92, 7.678, 10.188], [-0.103, 11.608, 10.235], [0.022, 7.748, 10.355], [-4.365, 13.344, 11.432], [0.815, 1.818, 11.548], [0.736, 5.678, 11.594], [-4.447, 9.558, 11.567], [-4.06, 5.814, 11.664], [-0.143, 9.754, 11.686], [-1.658, 3.954, 12.426], [2.173, 8.026, 12.628], [-6.061, 6.904, 12.687], [-2.392, 11.528, 12.767], [-2.1, 7.691, 12.865], [-5.101, 12.785, 14.024], [-6.777, 9.064, 14.086], [0.016, 10.332, 14.176], [0.224, 5.986, 14.27], [-4.124, 5.415, 14.792], [-4.673, 10.422, 14.985], [-6.729, 6.532, 15.075], [0.598, 3.667, 15.176], [0.083, 8.173, 15.386], [-2.213, 9.422, 15.355], [-1.763, 4.752, 15.353], [-1.526, 2.171, 15.292], [-4.441, 7.925, 15.34], [2.49, 7.346, 15.523], [-2.538, 11.859, 15.886], [-2.066, 6.985, 17.336], [-0.014, 10.841, 17.295], [-5.116, 12.721, 17.335], [-6.879, 8.933, 17.286], [-5.337, 6.101, 17.292], [-3.574, 9.864, 17.425], [-0.623, 4.076, 17.487], [1.287, 7.956, 17.61], [-4.495, 7.957, 18.983], [-2.531, 11.835, 18.878], [0.287, 6.025, 19.114], [-1.555, 2.174, 19.09], [-4.236, 5.553, 19.701], [-2.304, 9.411, 19.724], [0.562, 3.62, 19.804], [2.489, 7.464, 19.848], [-1.833, 4.582, 19.801], [0.094, 8.439, 19.831], [-4.711, 10.37, 19.743], [-2.808, 14.196, 19.726], [-2.045, 6.992, 20.505], [-0.102, 10.851, 20.469], [-5.008, 12.76, 20.497], [-6.911, 8.91, 20.465], [0.342, 6.027, 22.234], [-1.571, 2.174, 22.214], [-2.556, 11.808, 22.03], [-4.51, 7.956, 22.062], [-3.039, 5.046, 22.11], [-1.086, 8.934, 22.098], [-5.938, 10.832, 22.135], [-3.992, 14.689, 22.137]]}, "structure_relaxed_in_r2scan": {"lattice_angstrom": [[3.846, 7.693, 0.0], [-7.693, 7.693, 0.0], [1.116, -6.067, 40.308]], "species": ["Zn", "Zn", "Zn", "Zn", "Zn", "Zn", "Zn", "Zn", "Zn", "Zn", "Zn", "Zn", "Zn", "Zn", "Zn", "Zn", "Zn", "La", "La", "Zn", "Zn", "Zn", "La", "La", "Si", "Si", "Si", "Si", "Si", "Si", "La", "Si", "Si", "Si", "Si", "Si", "Si", "Si", "Si", "Si", "Si", "Si", "Si", "Si", "Si", "Si", "Si", "Si", "Si", "Si", "Si", "Si", "Si", "Si", "Si", "Si", "Si", "Si", "Si", "Si", "Si", "Si", "Si", "Si", "Si", "Si", "Si", "Si", "Si", "Si", "Si", "Si", "Si", "Si", "Si", "Si", "Si", "Si", "Si", "Si", "Si", "Si", "Si", "Si", "Si", "Si", "Si", "Si", "Si", "Si", "Si", "Si", "Si", "Si", "Si", "Si", "Si", "Si", "Si", "Si", "Si", "Si", "Si", "Si", "Si", "Si", "Si", "Si", "Si", "Si", "Si", "Si", "Si", "Si", "Si", "Si", "Si", "Si", "Si", "Si", "Si", "Si", "Si", "Si", "Si", "Si", "Si", "Zn", "Si", "Si", "Si", "La", "La", "Zn", "La", "La", "Zn", "Zn", "Zn", "Zn", "Zn", "Zn", "Zn", "Zn", "Zn", "Zn", "Zn", "Zn", "Zn", "Zn", "Zn", "La", "La", "La", "La", "Zn", "Zn", "Zn", "Zn", "Zn", "Zn", "Zn", "Zn", "Zn", "Zn", "Zn", "Zn", "Zn", "Zn", "Zn", "Zn", "Zn", "Zn", "Zn", "Zn", "La", "La", "La", "La", "Zn", "Zn", "Zn", "Zn"], "cartesian_positions_angstrom": [[-3.236, 13.063, -16.489], [-5.148, 9.214, -16.418], [-0.266, 7.299, -16.304], [-2.171, 3.45, -16.364], [-7.253, 7.778, -15.853], [-0.065, 4.867, -15.829], [1.861, 8.725, -15.775], [-2.942, 10.644, -15.728], [-5.331, 11.617, -15.751], [-4.841, 6.799, -15.678], [-0.538, 9.71, -15.624], [-2.43, 5.856, -15.553], [2.011, 6.337, -15.016], [0.174, 2.484, -15.061], [-2.693, 8.25, -14.773], [-4.515, 4.407, -14.786], [3.116, 8.232, -13.532], [-3.181, 13.188, -13.407], [-5.189, 9.252, -13.265], [1.193, 4.451, -13.514], [-1.887, 10.244, -13.3], [-3.648, 6.309, -13.114], [-0.256, 7.309, -13.047], [-2.131, 3.275, -13.177], [-3.641, 11.132, -11.514], [-7.29, 7.75, -11.378], [0.061, 4.365, -11.408], [-2.071, 5.587, -11.26], [-4.897, 7.136, -11.018], [0.074, 8.784, -10.316], [-0.691, 11.751, -10.567], [-3.831, 13.319, -10.273], [0.017, 2.122, -10.246], [-3.959, 9.26, -10.145], [0.095, 6.276, -9.97], [1.901, 9.555, -8.938], [-1.915, 9.398, -8.923], [-1.917, 5.756, -8.86], [-5.828, 5.978, -8.87], [2.041, 5.818, -8.79], [-5.82, 9.706, -8.783], [-1.948, 3.8, -7.549], [-1.886, 11.506, -7.574], [1.995, 7.725, -7.451], [-1.959, 7.624, -7.436], [1.93, 3.907, -7.447], [-5.828, 7.79, -7.418], [3.841, 7.704, -6.054], [-0.024, 3.845, -6.138], [0.014, 7.682, -6.134], [-0.001, 11.527, -6.148], [-3.876, 7.699, -6.102], [-3.809, 11.543, -6.154], [0.0, 1.923, -4.76], [0.0, 5.77, -4.76], [0.0, 9.616, -4.76], [-3.846, 5.77, -4.76], [-3.846, 9.616, -4.76], [-3.846, 13.462, -4.76], [-1.923, 13.462, -3.4], [-5.77, 9.616, -3.4], [1.923, 5.77, -3.4], [1.923, 9.616, -3.4], [-1.923, 5.77, -3.4], [-1.923, 9.616, -3.4], [-5.77, 7.693, -2.04], [-5.77, 11.539, -2.04], [1.923, 7.693, -2.04], [-1.923, 3.846, -2.04], [-1.923, 7.693, -2.04], [-1.923, 11.539, -2.04], [0.0, 11.539, -0.68], [-3.846, 7.693, -0.68], [-3.846, 11.539, -0.68], [3.846, 7.693, -0.68], [0.0, 3.846, -0.68], [0.0, 7.693, -0.68], [-3.846, 5.77, 0.68], [-3.846, 9.616, 0.68], [-3.846, 13.462, 0.68], [0.0, 1.923, 0.68], [0.0, 5.77, 0.68], [0.0, 9.616, 0.68], [1.923, 9.616, 2.04], [-1.923, 5.77, 2.04], [-1.923, 9.616, 2.04], [-1.923, 13.462, 2.04], [-5.77, 9.616, 2.04], [1.923, 5.77, 2.04], [-1.923, 3.846, 3.4], [-1.923, 7.693, 3.4], [-1.923, 11.539, 3.4], [-5.77, 7.693, 3.4], [-5.77, 11.539, 3.4], [1.923, 7.693, 3.4], [3.846, 7.693, 4.76], [0.0, 3.846, 4.76], [0.0, 7.693, 4.76], [0.0, 11.539, 4.76], [-3.846, 7.693, 4.76], [-3.846, 11.539, 4.76], [-0.039, 1.922, 6.103], [-0.012, 5.782, 6.131], [-0.002, 9.621, 6.128], [-3.808, 5.759, 6.135], [-3.831, 9.603, 6.105], [-3.867, 13.47, 6.103], [-5.788, 9.569, 7.388], [-1.929, 13.414, 7.415], [1.912, 5.847, 7.479], [-1.92, 9.584, 7.494], [-1.937, 1.962, 7.512], [-1.894, 5.773, 7.562], [1.91, 3.829, 8.649], [-5.77, 7.634, 8.731], [-1.973, 11.524, 8.808], [1.913, 7.772, 8.902], [-1.892, 7.708, 8.928], [-1.871, 3.844, 8.944], [-3.969, 11.458, 10.07], [-7.612, 7.636, 10.161], [0.212, 3.789, 10.2], [-3.921, 7.699, 10.141], [-0.089, 11.608, 10.187], [0.016, 7.727, 10.342], [-4.391, 13.334, 11.418], [0.837, 1.815, 11.538], [0.734, 5.688, 11.617], [-4.432, 9.59, 11.503], [-4.075, 5.835, 11.576], [-0.15, 9.753, 11.65], [-1.71, 4.015, 12.379], [2.183, 8.053, 12.618], [-6.078, 6.858, 12.663], [-2.383, 11.528, 12.765], [-2.135, 7.696, 12.883], [-5.103, 12.795, 13.975], [-6.75, 9.014, 14.091], [0.04, 10.375, 14.187], [0.226, 5.991, 14.233], [-4.141, 5.398, 14.891], [-4.641, 10.429, 14.96], [-6.697, 6.535, 15.085], [0.593, 3.647, 15.172], [0.094, 8.181, 15.373], [-2.199, 9.426, 15.372], [-1.742, 4.718, 15.349], [-1.498, 2.178, 15.229], [-4.44, 7.938, 15.36], [2.502, 7.381, 15.515], [-2.536, 11.863, 15.882], [-2.067, 6.972, 17.298], [-0.01, 10.816, 17.348], [-5.175, 12.732, 17.291], [-6.9, 8.939, 17.298], [-5.355, 6.094, 17.316], [-3.561, 9.855, 17.44], [-0.645, 4.044, 17.504], [1.297, 7.963, 17.627], [-4.494, 7.953, 19.002], [-2.572, 11.848, 18.891], [0.266, 6.021, 19.138], [-1.557, 2.164, 19.173], [-4.235, 5.549, 19.758], [-2.298, 9.412, 19.754], [0.561, 3.622, 19.847], [2.512, 7.464, 19.877], [-1.849, 4.577, 19.827], [0.094, 8.428, 19.881], [-4.719, 10.361, 19.768], [-2.783, 14.206, 19.778], [-2.046, 6.986, 20.497], [-0.092, 10.841, 20.518], [-5.011, 12.759, 20.473], [-6.918, 8.918, 20.483], [0.341, 6.022, 22.305], [-1.57, 2.163, 22.322], [-2.566, 11.796, 22.074], [-4.494, 7.968, 22.131], [-3.024, 5.051, 22.19], [-1.098, 8.926, 22.168], [-5.92, 10.841, 22.186], [-3.966, 14.676, 22.19]]}}, {"contact_face": "(0001)", "contact_strains_percent": [0.3, -3.5], "area_angstrom2": 74.0, "formula": "La12Si80Zn51", "electron_barrier_eV": 0.35, "hole_barrier_eV": 0.77, "interface_energy_J_per_m2": 0.83, "k_mesh": [6, 2, 1], "largest_force_eV_per_angstrom": 0.062, "relaxation_settled": true, "thickest_mixed_layer_angstrom": 0.0, "contact_atoms": 63, "contact_atoms_over_3.6_angstrom_from_the_semiconductors": 45, "structure_from_the_learned_potential": {"lattice_angstrom": [[3.846, 3.846, 0.0], [-11.539, 7.693, 0.0], [0.007, 1.898, 37.256]], "species": ["Zn", "Zn", "Zn", "Zn", "Zn", "Zn", "Zn", "Zn", "Zn", "La", "Zn", "La", "Zn", "Zn", "Zn", "La", "Zn", "Zn", "Si", "Si", "Si", "Si", "Si", "Si", "Si", "Si", "Si", "Si", "Si", "Si", "Si", "Si", "Si", "Si", "Si", "Si", "Si", "Si", "Si", "Si", "Si", "Si", "Si", "Si", "Si", "Si", "Si", "Si", "Si", "Si", "Si", "Si", "Si", "Si", "Si", "Si", "Si", "Si", "Si", "Si", "Si", "Si", "Si", "Si", "Si", "Si", "Si", "Si", "Si", "Si", "Si", "Si", "Si", "Si", "Si", "Si", "Si", "Si", "Si", "Si", "Si", "Si", "Si", "Si", "Si", "Si", "Si", "Si", "Si", "Si", "Si", "Si", "Si", "Si", "Si", "Si", "Si", "Si", "Zn", "Zn", "La", "Zn", "Zn", "Zn", "La", "Zn", "La", "Zn", "Zn", "Zn", "Zn", "Zn", "Zn", "Zn", "Zn", "Zn", "La", "La", "La", "Zn", "Zn", "Zn", "Zn", "Zn", "Zn", "Zn", "Zn", "Zn", "Zn", "Zn", "Zn", "Zn", "Zn", "Zn", "La", "La", "La", "Zn", "Zn", "Zn", "Zn", "Zn", "Zn"], "cartesian_positions_angstrom": [[-0.566, 2.092, -14.458], [-9.102, 6.451, -14.428], [-6.382, 5.902, -14.393], [-7.767, 11.038, -14.382], [-1.942, 7.195, -14.375], [-3.849, 5.387, -14.332], [-7.119, 8.377, -14.322], [1.273, 4.044, -14.282], [-1.137, 4.79, -14.278], [-2.859, 2.988, -12.495], [-7.717, 6.611, -12.444], [-9.708, 9.145, -12.371], [-6.793, 9.991, -12.296], [-5.576, 4.668, -12.261], [2.821, 4.34, -12.162], [-4.796, 7.625, -11.954], [-2.036, 5.966, -11.926], [0.121, 4.124, -11.654], [-0.22, 2.049, -10.367], [-3.813, 5.034, -10.236], [-7.561, 8.946, -10.147], [-7.612, 6.487, -10.076], [-0.141, 6.217, -9.963], [1.862, 1.856, -9.036], [-5.685, 5.799, -8.898], [-5.7, 9.601, -8.841], [-1.962, 1.981, -8.81], [-2.039, 5.735, -8.73], [1.926, 3.798, -7.595], [-9.664, 7.709, -7.522], [-5.837, 3.879, -7.489], [-5.651, 7.689, -7.467], [-1.896, 3.838, -7.381], [3.817, 3.838, -6.148], [-3.824, 7.706, -6.058], [-7.679, 7.695, -6.178], [0.059, 3.838, -6.117], [-3.877, 3.845, -6.124], [0.0, 1.923, -4.76], [-7.693, 5.77, -4.76], [-7.693, 9.616, -4.76], [0.0, 5.77, -4.76], [-3.846, 5.77, -4.76], [-5.77, 9.616, -3.4], [-1.923, 5.77, -3.4], [-5.77, 5.77, -3.4], [1.923, 1.923, -3.4], [-1.923, 1.923, -3.4], [-9.616, 7.693, -2.04], [-1.923, 7.693, -2.04], [-5.77, 7.693, -2.04], [1.923, 3.846, -2.04], [-1.923, 3.846, -2.04], [-3.846, 7.693, -0.68], [0.0, 3.846, -0.68], [-3.846, 3.846, -0.68], [-7.693, 7.693, -0.68], [3.846, 3.846, -0.68], [-7.693, 5.77, 0.68], [0.0, 5.77, 0.68], [-3.846, 5.77, 0.68], [-7.693, 9.616, 0.68], [0.0, 1.923, 0.68], [-1.923, 5.77, 2.04], [1.923, 1.923, 2.04], [-1.923, 1.923, 2.04], [-5.77, 5.77, 2.04], [-5.77, 9.616, 2.04], [-1.923, 7.693, 3.4], [1.923, 3.846, 3.4], [-1.923, 3.846, 3.4], [-5.77, 7.693, 3.4], [-9.616, 7.693, 3.4], [0.0, 3.846, 4.76], [-7.693, 7.693, 4.76], [3.846, 3.846, 4.76], [-3.846, 3.846, 4.76], [-3.846, 7.693, 4.76], [0.055, 5.76, 6.117], [-7.682, 9.616, 6.178], [-0.039, 1.915, 6.147], [-3.879, 5.767, 6.125], [-7.675, 5.781, 6.056], [-1.899, 5.754, 7.382], [-5.654, 9.605, 7.467], [-5.842, 5.796, 7.487], [1.867, 1.932, 7.515], [-1.929, 1.867, 7.598], [-2.048, 7.65, 8.729], [-1.968, 3.896, 8.811], [-9.555, 7.672, 8.836], [-5.693, 7.714, 8.897], [1.854, 3.768, 9.031], [-3.995, 4.284, 9.956], [-7.623, 8.408, 10.068], [-7.571, 10.862, 10.139], [-3.823, 6.939, 10.232], [-0.223, 3.956, 10.364], [0.12, 6.034, 11.645], [-5.871, 4.024, 11.923], [-4.781, 9.531, 11.952], [-1.025, 2.388, 12.153], [-5.555, 6.572, 12.265], [-10.641, 8.046, 12.291], [1.83, 3.355, 12.369], [-7.703, 8.519, 12.435], [-2.835, 4.888, 12.482], [-1.132, 6.691, 14.272], [-2.573, 2.098, 14.278], [-7.112, 10.279, 14.316], [-3.837, 7.279, 14.33], [-5.783, 5.249, 14.37], [-0.07, 1.399, 14.377], [-6.371, 7.805, 14.386], [-9.096, 8.354, 14.416], [-0.561, 3.99, 14.455], [-8.344, 5.877, 16.48], [-3.167, 4.669, 16.525], [1.872, 3.295, 16.53], [-7.482, 8.849, 16.492], [-2.288, 7.608, 16.493], [-1.099, 2.421, 16.513], [-5.372, 6.769, 16.515], [-0.203, 5.563, 16.499], [-10.562, 7.99, 16.492], [-5.769, 5.275, 18.625], [-0.645, 3.981, 18.625], [-7.075, 10.349, 18.623], [-6.434, 7.817, 18.624], [-1.274, 6.563, 18.627], [-0.012, 1.386, 18.625], [-9.004, 8.418, 18.624], [-3.842, 7.213, 18.627], [-2.564, 2.058, 18.627], [-8.344, 5.876, 20.768], [-3.166, 4.667, 20.728], [1.874, 3.295, 20.719], [-7.481, 8.848, 20.755], [-2.288, 7.607, 20.761], [-1.096, 2.421, 20.741], [-5.373, 6.767, 20.739], [-0.203, 5.56, 20.758], [-10.562, 7.988, 20.759]]}, "structure_relaxed_in_r2scan": {"lattice_angstrom": [[3.846, 3.846, 0.0], [-11.539, 7.693, 0.0], [-0.003, 1.91, 37.272]], "species": ["Zn", "Zn", "Zn", "Zn", "Zn", "Zn", "Zn", "Zn", "Zn", "La", "Zn", "La", "Zn", "Zn", "Zn", "La", "Zn", "Zn", "Si", "Si", "Si", "Si", "Si", "Si", "Si", "Si", "Si", "Si", "Si", "Si", "Si", "Si", "Si", "Si", "Si", "Si", "Si", "Si", "Si", "Si", "Si", "Si", "Si", "Si", "Si", "Si", "Si", "Si", "Si", "Si", "Si", "Si", "Si", "Si", "Si", "Si", "Si", "Si", "Si", "Si", "Si", "Si", "Si", "Si", "Si", "Si", "Si", "Si", "Si", "Si", "Si", "Si", "Si", "Si", "Si", "Si", "Si", "Si", "Si", "Si", "Si", "Si", "Si", "Si", "Si", "Si", "Si", "Si", "Si", "Si", "Si", "Si", "Si", "Si", "Si", "Si", "Si", "Si", "Zn", "Zn", "La", "Zn", "Zn", "Zn", "La", "Zn", "La", "Zn", "Zn", "Zn", "Zn", "Zn", "Zn", "Zn", "Zn", "Zn", "La", "La", "La", "Zn", "Zn", "Zn", "Zn", "Zn", "Zn", "Zn", "Zn", "Zn", "Zn", "Zn", "Zn", "Zn", "Zn", "Zn", "La", "La", "La", "Zn", "Zn", "Zn", "Zn", "Zn", "Zn"], "cartesian_positions_angstrom": [[-0.565, 2.095, -14.494], [-9.1, 6.505, -14.455], [-6.372, 5.886, -14.411], [-7.752, 11.033, -14.389], [-1.903, 7.175, -14.416], [-3.822, 5.342, -14.39], [-7.095, 8.364, -14.344], [1.313, 4.019, -14.297], [-1.107, 4.768, -14.308], [-2.828, 2.974, -12.507], [-7.727, 6.556, -12.435], [-9.676, 9.114, -12.396], [-6.764, 9.993, -12.291], [-5.575, 4.621, -12.29], [2.835, 4.294, -12.128], [-4.76, 7.556, -12.017], [-1.957, 5.914, -11.95], [0.124, 4.081, -11.724], [-0.215, 2.033, -10.365], [-3.801, 5.022, -10.195], [-7.574, 8.961, -10.118], [-7.64, 6.491, -10.052], [-0.166, 6.352, -9.938], [1.85, 1.862, -9.011], [-5.702, 5.79, -8.879], [-5.711, 9.608, -8.801], [-1.983, 1.986, -8.836], [-2.044, 5.758, -8.722], [1.91, 3.809, -7.598], [-9.674, 7.716, -7.504], [-5.852, 3.884, -7.46], [-5.67, 7.681, -7.455], [-1.895, 3.839, -7.393], [3.802, 3.846, -6.144], [-3.84, 7.705, -6.045], [-7.689, 7.696, -6.169], [0.051, 3.836, -6.116], [-3.877, 3.848, -6.128], [0.0, 1.923, -4.76], [-7.693, 5.77, -4.76], [-7.693, 9.616, -4.76], [0.0, 5.77, -4.76], [-3.846, 5.77, -4.76], [-5.77, 9.616, -3.4], [-1.923, 5.77, -3.4], [-5.77, 5.77, -3.4], [1.923, 1.923, -3.4], [-1.923, 1.923, -3.4], [-9.616, 7.693, -2.04], [-1.923, 7.693, -2.04], [-5.77, 7.693, -2.04], [1.923, 3.846, -2.04], [-1.923, 3.846, -2.04], [-3.846, 7.693, -0.68], [0.0, 3.846, -0.68], [-3.846, 3.846, -0.68], [-7.693, 7.693, -0.68], [3.846, 3.846, -0.68], [-7.693, 5.77, 0.68], [0.0, 5.77, 0.68], [-3.846, 5.77, 0.68], [-7.693, 9.616, 0.68], [0.0, 1.923, 0.68], [-1.923, 5.77, 2.04], [1.923, 1.923, 2.04], [-1.923, 1.923, 2.04], [-5.77, 5.77, 2.04], [-5.77, 9.616, 2.04], [-1.923, 7.693, 3.4], [1.923, 3.846, 3.4], [-1.923, 3.846, 3.4], [-5.77, 7.693, 3.4], [-9.616, 7.693, 3.4], [0.0, 3.846, 4.76], [-7.693, 7.693, 4.76], [3.846, 3.846, 4.76], [-3.846, 3.846, 4.76], [-3.846, 7.693, 4.76], [0.049, 5.759, 6.115], [-7.692, 9.618, 6.168], [-0.047, 1.922, 6.143], [-3.878, 5.77, 6.128], [-7.688, 5.782, 6.044], [-1.896, 5.757, 7.393], [-5.672, 9.6, 7.454], [-5.854, 5.804, 7.459], [1.863, 1.941, 7.501], [-1.941, 1.881, 7.597], [-2.049, 7.678, 8.721], [-1.984, 3.904, 8.836], [-9.56, 7.68, 8.799], [-5.707, 7.708, 8.877], [1.848, 3.78, 9.007], [-4.017, 4.428, 9.933], [-7.645, 8.41, 10.047], [-7.576, 10.879, 10.112], [-3.805, 6.937, 10.192], [-0.216, 3.943, 10.364], [0.127, 5.984, 11.729], [-5.792, 3.974, 11.943], [-4.75, 9.468, 12.014], [-1.009, 2.352, 12.12], [-5.568, 6.533, 12.282], [-10.61, 8.052, 12.286], [1.867, 3.325, 12.39], [-7.718, 8.468, 12.43], [-2.823, 4.882, 12.498], [-1.105, 6.676, 14.3], [-2.531, 2.079, 14.289], [-7.093, 10.271, 14.336], [-3.819, 7.246, 14.382], [-5.749, 5.235, 14.404], [-0.058, 1.401, 14.381], [-6.369, 7.794, 14.403], [-9.098, 8.412, 14.445], [-0.564, 4.003, 14.486], [-8.352, 5.853, 16.492], [-3.131, 4.705, 16.507], [1.864, 3.271, 16.515], [-7.478, 8.83, 16.506], [-2.246, 7.635, 16.504], [-1.106, 2.392, 16.522], [-5.39, 6.756, 16.532], [-0.161, 5.599, 16.502], [-10.563, 7.976, 16.508], [-5.764, 5.28, 18.631], [-0.626, 3.971, 18.631], [-7.109, 10.34, 18.631], [-6.425, 7.823, 18.63], [-1.278, 6.547, 18.631], [-0.013, 1.375, 18.631], [-9.007, 8.416, 18.63], [-3.837, 7.209, 18.631], [-2.559, 2.066, 18.631], [-8.354, 5.854, 20.77], [-3.134, 4.706, 20.755], [1.863, 3.272, 20.748], [-7.48, 8.83, 20.756], [-2.248, 7.636, 20.758], [-1.107, 2.393, 20.74], [-5.393, 6.758, 20.73], [-0.163, 5.6, 20.761], [-10.565, 7.977, 20.753]]}}], "notes_on_the_results": {"notes": ["the search could add or remove atoms at the chemical potentials given, as if from a reservoir, and the interface energy includes what that gained; had the two crystals been their only source, with pure elements left over, the same cells would give 1.03 J/m², or less if those elements reacted in turn"]}, "run_times": ["structure search with the learned potential PET-MAD, 4 runs (143 to 196 atoms): 683 to 964 s each on 16 vCPUs (AMD EPYC).", "r²SCAN relaxation in our DFT code, 4 runs (143 to 196 atoms): 170 to 320 s each on 16 vCPUs (AMD EPYC, Intel Xeon).", "r²SCAN single point in our DFT code (178 atoms): 1,289 s on 16 vCPUs (AMD EPYC).", "r²SCAN single point in our DFT code, 2 runs (183 to 196 atoms): 98 to 168 s each on 60 vCPUs (AMD EPYC, Intel Xeon).", "r²SCAN single point in our DFT code (143 atoms): 109 s on 16 vCPUs (Intel Xeon)."]}